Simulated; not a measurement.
{"formula": "Ti3VN4", "space_group": "Pm-3m", "property": "band gap", "method": {"name": "HSE06, without phonons or spin–orbit coupling", "program": "dft", "known_error": "In our tests HSE06 left no gap in two magnets that are measured to have one of about 1 eV or more."}, "notes": ["The calculation keeps the crystal's symmetry, so it could miss a gap that needs orbitals or charges to order, or atoms to pair.", "The remaining notes are on the crystal's structure and ground state.", "r²SCAN can give a metal moments that are too large, or that the real one lacks, and can choose the wrong order."], "values": {"band_gap_eV": 0.0}, "structure": {"cell": {"a": 4.22}, "sites": [["Ti", "3c", 0, 0.5, 0.5], ["V", "1a", 0, 0, 0], ["N", "1b", 0.5, 0.5, 0.5], ["N", "3d", 0.5, 0, 0]], "relaxed_in": "r²SCAN", "starting_structure": "an ordered model of a disordered alloy, made by putting other elements into a structure from the Materials Project or the Crystallography Open Database and relaxing it with the learned potential PET-OMat"}, "ground_state": {"method": "r²SCAN", "program": "dft", "energy_above_hull_meV_per_atom": 1, "band_gap_eV": 0.0, "magnetic_order": "antiferromagnetic"}, "run_times": {"this_property": ["HSE06 single point with band energies, 2 runs (16 atoms, 5×5×5 k-mesh, bands at 4 k-points, spin-polarised): 3.5 to 3.9 min each on 16 vCPUs (AMD EPYC).", "PBEsol+U single point, 3 runs (16 atoms, 16 k-points, spin-polarised): 5 to 7 s each on 4 vCPUs (AMD EPYC), summing to 18 s.", "PBEsol+U search for the lowest filling of the orbitals (16 atoms, 16 k-points, spin-polarised, light settings): 62 s on 4 vCPUs (AMD EPYC).", "PBEsol+U single point (16 atoms, 16 k-points, spin-polarised): 6 s on 4 vCPUs (AMD EPYC).", "Together these used 2.1 vCPU-hours."]}}